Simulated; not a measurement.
{"material": "amorphous SiO₂/largely crystalline HfO₂ with an oxide layer of P, at 3.6×10¹⁴ cations/cm²", "family": "thinner and thicker dipole layers between amorphous silica and largely crystalline hafnia", "design": {"dopant": "P", "codopant": null, "share": 50, "cations": 4}, "added_cations_1e14_per_cm2": {"P": 3.63}, "method": "Learned potentials made this structure. NEP89 quenched the two films, and PET-MAD relaxed them, and then, with every mass set to 25 u, melted the middle of the stack at 5000 K, held it at 3200 K for 4.5 ps, cooled it to 1400 K in 9 ps and then to 100 K, and relaxed it. r²SCAN at 500 eV (PAW, Γ point, dipole correction) then relaxed it for up to 12 steps, towards 0.12 eV/Å. Atoms tagged 0 stayed where the potentials put them, and those tagged 2 moved as one body. The undoped stacks' and crystalline oxides' values were calculated beforehand in the DFT code, with the same PAW files. A threshold shift is the vacuum step of a blank, which is the same stack with a layer of HfO₂, less this stack's. In trials with P alone, at eight cations a cell, no chain of bonds joined the silica to the hafnia in 3 of 16 cells. The shift of such a cell is that of two separate faces with the oxide between them, and not of a bonded gate stack. The blank's layer has as many cations as this one. What HSE06 adds to the blank is taken from a blank with eight. No cell was tested for whether bonds still join the silica to the hafnia.", "check_against_measurements": "At this dose the method failed its check. With La, Al and Y, mean shifts from the blank were 0.165 V off, where predicting no shift gives 0.166, though the three came out in the measured order. From the stack with no layer, which wasn't the check's zero, they were 0.05 V off. The measured values were interpolated or scaled from other doses, and the other elements and quantities are unchecked at this one. No measured shift was compared for P.", "limits": "There is no silicon channel, gate metal or fixed charge, and the layer was put at the interface by hand. The potentials have no explicit long-range electrostatics. PET-MAD's energies favour large dipoles more than r²SCAN's do, so it probably exaggerates differences between layers. The slab's free faces can set its gap. The melt's height is fixed by an assumed volume for each oxide, which the added thickness mostly repeats.", "note": "This is one small glass. Its step scatters from glass to glass by 0.6 to 1.2 V, depending on the layer, so only the mean of many is a prediction. A state's shares are as the DFT code divides it among the atoms, and another division would give other shares.", "zero_of_the_shifts": "The blank only adds HfO₂ to HfO₂, which should shift nothing, yet its vacuum step lies 0.21 ± 0.05 V from that of the stack with no layer, for an unknown cause. So the zero of these shifts is unsure by about that much, and those from the blank were mostly more negative than the measured ones.", "threshold_shift_of_all_cells_V": {"mean": -0.43, "standard_error": 0.091, "cells": 123, "mean_from_the_stack_with_no_layer": -0.207}, "r2SCAN": {"vacuum_step_hafnia_less_silica_eV": 0.435, "slab_gap_eV": 3.461, "highest_filled_state_shares": {"O": 0.96, "Si": 0.0, "Hf": 0.04, "P": 0.0}, "lowest_empty_state_shares": {"O": 0.67, "Si": 0.27, "Hf": 0.02, "P": 0.04}, "threshold_shift_V": -2.222, "largest_force_left_eV_per_angstrom": 0.098, "dopants": {"P": {"effective_coordination_number": 3.93, "oxygen_bond_angstrom": 1.543, "share_of_its_oxygens_on_Si": 0.31, "share_of_its_oxygens_on_Hf": 0.69}}, "Si_O_Si_bridges": 43, "oxygens_on_one_Si": 10, "O_O_bonds": 0}, "structure_from_the_learned_potentials": {"cell_angstrom": [10.5, 10.5, 29.0], "elements": "O O O O O Si Si O Si Si Si Si O O O O O O Si O O O Si O Si Si O Si Si O O O O O O Si O O O O Si O O O O Si Si Si O O O Si Si Si O O O O O O O Si O O O Si O O Si Si O O Hf O O O Hf Hf O O O O Hf O O Hf O O Hf O Hf O O O Hf O O O O O Hf Hf O O O O O O O Hf O O O O O O O Hf Hf Hf Hf O O O O O Hf O O Hf Hf O O Hf Hf O O Hf Hf O Hf Hf O O O P O O O O O P P O O O O P", "tags": "00011101110100101100001110110011101000110001010010101100001001111000111112211211212111211122221112222112222221121112112221112222221211211211122111111111111111", "positions_angstrom": [[0.65, 7.372, 8.857], [7.923, 1.244, 9.086], [8.606, 9.774, 6.073], [1.923, 3.227, 13.715], [2.959, 0.678, 11.207], [7.943, 6.646, 10.218], [7.054, 9.508, 6.516], [6.624, 6.451, 11.203], [8.346, 2.784, 9.438], [5.309, 5.956, 12.071], [3.577, 5.791, 7.448], [1.326, 9.601, 14.07], [9.646, 9.429, 8.381], [1.666, 3.479, 5.521], [8.893, 7.981, 10.383], [0.365, 2.667, 7.619], [10.465, 4.622, 14.852], [2.78, 7.324, 10.888], [6.63, 6.561, 7.251], [2.725, 1.775, 7.142], [2.504, 6.864, 6.849], [7.392, 6.573, 8.696], [9.912, 0.935, 12.779], [0.421, 1.219, 11.522], [5.402, 4.911, 14.899], [6.426, 0.661, 8.823], [5.292, 0.422, 9.891], [10.268, 4.503, 10.866], [10.016, 9.482, 6.812], [9.395, 3.806, 5.748], [9.799, 3.158, 10.025], [9.041, 5.487, 10.478], [4.547, 9.307, 11.759], [0.58, 0.2, 6.629], [4.708, 3.45, 15.056], [1.262, 1.297, 7.632], [8.175, 3.65, 8.061], [7.003, 2.709, 5.822], [5.709, 1.242, 12.132], [4.158, 5.17, 11.175], [0.353, 3.848, 6.472], [1.536, 0.612, 9.061], [5.041, 6.431, 7.54], [2.049, 0.463, 14.558], [3.737, 4.37, 6.702], [3.45, 8.159, 12.132], [5.783, 1.675, 6.131], [3.136, 2.977, 6.137], [7.288, 2.882, 10.856], [4.432, 2.27, 5.404], [10.372, 10.013, 13.385], [7.929, 3.869, 6.475], [2.766, 5.741, 10.453], [1.433, 0.322, 10.634], [6.676, 9.743, 8.088], [6.801, 7.912, 6.346], [5.627, 1.62, 7.766], [6.175, 0.134, 5.689], [4.472, 7.123, 12.825], [0.434, 5.36, 7.089], [0.163, 8.031, 6.396], [10.233, 8.521, 9.596], [0.726, 9.336, 10.61], [5.832, 5.116, 13.359], [2.275, 8.817, 12.992], [0.928, 6.899, 7.302], [2.892, 5.455, 8.879], [7.207, 5.324, 6.364], [4.554, 0.323, 11.283], [0.341, 3.546, 13.724], [10.039, 2.108, 13.868], [1.3, 5.049, 10.725], [4.568, 10.126, 16.672], [1.464, 0.078, 21.583], [10.208, 8.183, 23.593], [6.559, 4.391, 18.276], [0.242, 4.783, 16.767], [3.212, 1.494, 22.067], [1.064, 0.12, 17.556], [1.087, 8.599, 15.279], [6.713, 0.125, 23.538], [4.703, 0.824, 14.88], [10.21, 6.743, 22.07], [8.963, 9.046, 16.188], [1.648, 3.199, 16.453], [8.429, 0.222, 19.451], [4.96, 7.858, 21.779], [7.749, 0.559, 15.07], [1.251, 10.265, 19.469], [2.845, 1.32, 19.729], [4.961, 9.331, 23.168], [8.472, 5.329, 21.584], [3.211, 0.125, 23.539], [8.458, 7.855, 21.782], [2.876, 2.148, 15.137], [3.315, 6.36, 19.93], [7.33, 9.099, 19.397], [6.707, 8.184, 23.596], [4.96, 2.609, 21.776], [6.712, 5.374, 23.539], [4.961, 4.08, 23.167], [2.346, 2.783, 18.359], [10.147, 4.159, 12.405], [10.214, 5.374, 23.543], [3.211, 5.376, 23.541], [3.212, 8.185, 23.594], [8.472, 0.078, 21.584], [1.463, 5.328, 21.584], [10.213, 0.123, 23.541], [0.346, 8.761, 17.083], [10.264, 1.133, 19.914], [8.461, 2.606, 21.781], [4.093, 3.565, 18.923], [10.13, 6.715, 19.99], [4.411, 6.086, 15.405], [1.46, 7.856, 21.783], [0.13, 6.683, 17.402], [1.44, 6.41, 19.184], [3.209, 6.745, 22.068], [6.708, 6.745, 22.07], [1.461, 9.33, 23.169], [6.488, 9.481, 16.459], [8.818, 4.217, 17.144], [3.407, 1.495, 17.077], [4.966, 0.082, 21.583], [10.213, 2.934, 23.591], [8.461, 9.329, 23.168], [6.709, 2.935, 23.592], [1.464, 2.606, 21.779], [1.463, 4.08, 23.168], [8.34, 7.476, 19.264], [3.213, 2.934, 23.593], [8.288, 0.544, 17.464], [5.066, 5.425, 19.453], [6.71, 1.496, 22.068], [1.116, 4.393, 18.654], [1.724, 8.387, 18.738], [8.464, 4.08, 23.168], [5.064, 1.543, 18.979], [6.797, 1.471, 19.908], [6.237, 1.941, 15.241], [10.212, 1.493, 22.067], [4.962, 5.33, 21.582], [5.93, 1.691, 17.148], [9.818, 9.173, 18.996], [7.122, 1.978, 12.134], [7.813, 6.468, 17.514], [6.68, 6.521, 19.983], [7.109, 2.737, 13.428], [3.768, 8.282, 16.344], [4.69, 10.183, 18.572], [7.892, 10.123, 16.303], [3.883, 6.796, 16.714], [2.591, 6.12, 17.128], [6.793, 4.816, 15.812], [4.96, 6.597, 17.767], [8.322, 0.958, 12.139], [7.496, 4.998, 17.254]]}, "structure_after_r2SCAN": {"cell_angstrom": [10.5, 10.5, 29.0], "elements": "O O O O O Si Si O Si Si Si Si O O O O O O Si O O O Si O Si Si O Si Si O O O O O O Si O O O O Si O O O O Si Si Si O O O Si Si Si O O O O O O O Si O O O Si O O Si Si O O Hf O O O Hf Hf O O O O Hf O O Hf O O Hf O Hf O O O Hf O O O O O Hf Hf O O O O O O O Hf O O O O O O O Hf Hf Hf Hf O O O O O Hf O O Hf Hf O O Hf Hf O O Hf Hf O Hf Hf O O O P O O O O O P P O O O O P", "tags": "00011101110100101100001110110011101000110001010010101100001001111000111112211211212111211122221112222112222221121112112221112222221211211211122111111111111111", "positions_angstrom": [[0.65, 7.372, 8.857], [7.923, 1.244, 9.086], [8.606, 9.774, 6.073], [1.852, 3.029, 13.724], [2.944, 0.651, 11.194], [7.942, 6.597, 10.23], [7.054, 9.508, 6.516], [6.636, 6.367, 11.223], [8.327, 2.78, 9.46], [5.305, 5.873, 12.09], [3.577, 5.791, 7.448], [1.193, 9.381, 14.085], [9.646, 9.429, 8.381], [1.666, 3.479, 5.521], [8.892, 7.936, 10.379], [0.365, 2.667, 7.619], [10.382, 4.426, 14.877], [2.765, 7.25, 10.903], [6.63, 6.561, 7.251], [2.725, 1.775, 7.142], [2.504, 6.864, 6.849], [7.392, 6.573, 8.696], [9.856, 0.8, 12.761], [0.38, 1.149, 11.526], [5.262, 4.652, 14.872], [6.426, 0.661, 8.823], [5.3, 0.384, 9.891], [10.268, 4.444, 10.876], [10.016, 9.482, 6.812], [9.395, 3.806, 5.748], [9.796, 3.114, 10.015], [9.043, 5.434, 10.465], [4.478, 9.246, 11.731], [0.58, 0.2, 6.629], [4.56, 3.19, 14.97], [1.262, 1.297, 7.632], [8.175, 3.65, 8.061], [7.003, 2.709, 5.822], [5.676, 1.173, 12.131], [4.161, 5.109, 11.162], [0.353, 3.848, 6.472], [1.536, 0.612, 9.061], [5.041, 6.431, 7.54], [1.921, 0.23, 14.577], [3.737, 4.37, 6.702], [3.425, 8.075, 12.155], [5.783, 1.675, 6.131], [3.136, 2.977, 6.137], [7.279, 2.832, 10.896], [4.432, 2.27, 5.404], [10.292, 9.855, 13.322], [7.929, 3.869, 6.475], [2.764, 5.679, 10.463], [1.42, 0.297, 10.633], [6.676, 9.743, 8.088], [6.801, 7.912, 6.346], [5.627, 1.62, 7.766], [6.175, 0.134, 5.689], [4.491, 7.066, 12.826], [0.434, 5.36, 7.089], [0.163, 8.031, 6.396], [10.221, 8.503, 9.598], [0.734, 9.304, 10.59], [5.744, 4.968, 13.36], [2.225, 8.655, 13.028], [0.928, 6.899, 7.302], [2.892, 5.455, 8.879], [7.207, 5.324, 6.364], [4.532, 0.266, 11.274], [0.282, 3.394, 13.726], [9.946, 1.973, 13.844], [1.305, 4.969, 10.71], [4.389, 9.794, 16.611], [1.203, -0.542, 21.645], [9.947, 7.564, 23.655], [6.329, 3.953, 18.261], [0.042, 4.393, 16.804], [2.95, 0.875, 22.129], [0.84, -0.293, 17.605], [0.893, 8.354, 15.254], [6.452, -0.495, 23.6], [4.602, 0.582, 14.871], [9.948, 6.124, 22.132], [8.786, 8.744, 16.105], [1.452, 2.818, 16.449], [8.159, -0.302, 19.503], [4.699, 7.238, 21.842], [7.612, 0.325, 15.107], [1.033, 9.805, 19.521], [2.59, 0.817, 19.74], [4.7, 8.711, 23.23], [8.211, 4.71, 21.646], [2.95, -0.494, 23.602], [8.196, 7.236, 21.844], [2.758, 1.905, 15.141], [3.059, 5.844, 19.978], [7.051, 8.587, 19.491], [6.446, 7.564, 23.658], [4.699, 1.99, 21.838], [6.451, 4.754, 23.601], [4.7, 3.461, 23.229], [2.096, 2.299, 18.364], [10.148, 4.072, 12.402], [9.952, 4.755, 23.605], [2.95, 4.756, 23.603], [2.95, 7.566, 23.656], [8.211, -0.542, 21.646], [1.202, 4.708, 21.646], [9.952, -0.496, 23.603], [0.11, 8.371, 17.081], [9.998, 0.577, 19.985], [8.2, 1.987, 21.843], [3.843, 3.09, 18.958], [9.894, 6.2, 20.035], [4.263, 5.799, 15.404], [1.199, 7.236, 21.845], [-0.068, 6.278, 17.402], [1.201, 5.992, 19.219], [2.948, 6.126, 22.131], [6.447, 6.125, 22.132], [1.2, 8.711, 23.231], [6.3, 9.15, 16.342], [8.606, 3.797, 17.133], [3.218, 1.126, 17.062], [4.704, -0.538, 21.645], [9.952, 2.314, 23.653], [8.2, 8.71, 23.231], [6.448, 2.315, 23.654], [1.203, 1.987, 21.842], [1.202, 3.46, 23.23], [8.083, 6.983, 19.382], [2.952, 2.314, 23.655], [8.04, 0.121, 17.525], [4.801, 4.944, 19.495], [6.449, 0.877, 22.13], [0.937, 3.969, 18.652], [1.48, 7.953, 18.779], [8.203, 3.46, 23.23], [4.857, 1.142, 18.994], [6.547, 0.951, 19.958], [6.114, 1.711, 15.301], [9.951, 0.874, 22.129], [4.701, 4.711, 21.644], [5.74, 1.373, 17.167], [9.528, 8.663, 18.938], [7.096, 1.892, 12.167], [7.611, 6.042, 17.568], [6.435, 5.966, 20.04], [7.076, 2.599, 13.48], [3.582, 7.932, 16.403], [4.524, 9.801, 18.502], [7.704, 9.8, 16.279], [3.688, 6.436, 16.744], [2.382, 5.756, 17.088], [6.617, 4.436, 15.816], [4.727, 6.164, 17.817], [8.271, 0.849, 12.11], [7.289, 4.584, 17.282]]}, "run_times": ["melt and quench of 2 cells with the learned potential PET-MAD, 64 runs (158 atoms): 2,179 to 6,415 s each on 4 vCPUs (AMD EPYC, Intel Xeon).", "r²SCAN relaxation, 128 runs (158 atoms): 103 to 735 s each on 16 vCPUs (AMD EPYC, Intel Xeon).", "HSE06 single point, 4 runs (158 atoms): 361 to 470 s each on 16 vCPUs (AMD EPYC)."]}